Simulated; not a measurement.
{"formula": "C10H14Cu2I2N4Se2", "space_group": "P2_1/c", "property": "point defect", "of": {"defect": "C vacancy", "site": ["C", "4e", 0.4098, 0.0313, 0.6495]}, "method": {"name": "r²SCAN+rVV10 supercell at one k-point, searched from several starting structures in PBEsol, corrected for its size, and set against HSE06's band edges", "program": "VASP 6.6.1, with our DFT code for the band edges and the permittivity, and pydefect 0.10.1 for the correction"}, "notes": ["Only the nearest neighbours are listed, so longer bonds may be left out.", "The remaining notes are on the crystal's structure and ground state.", "r²SCAN binds monovalent Cu in halides too weakly against divalent Cu and the metal, by 0.3 to 0.5 eV for each Cu atom in our tests against measurement. So it makes the real CuCl, CuBr and CuI unstable, and halides with less Cu too stable.", "r²SCAN+rVV10 puts Cu's and Ag's filled d levels too high, so such a compound's gap is typically 0.6 to 1.1 eV too narrow, and can close."], "caution": "Some of these results are doubtful; see the notes after them.", "values": {"stable_charges": null, "transition_levels": null, "formation_energy_with_fermi_level_at_valence_band_top_eV": null, "formation_energy_with_fermi_level_in_mid_gap_eV": null}, "structure": {"cell": {"a": 9.788, "b": 10.547, "c": 7.909, "beta": 102.94}, "sites": [["Cu", "4e", 0.0642, 0.1213, 0.0348], ["C", "4e", 0.0485, 0.5316, 0.9493], ["C", "4e", 0.2384, 0.1262, 0.4576], ["C", "4e", 0.295, 0.5443, 0.1259], ["C", "4e", 0.4098, 0.0313, 0.6495], ["C", "4e", 0.4634, 0.2432, 0.5334], ["N", "4e", 0.1905, 0.0152, 0.5072], ["N", "4e", 0.3733, 0.1358, 0.5443], ["H", "4e", 0.0135, 0.5117, 0.8108], ["H", "4e", 0.0518, 0.634, 0.9702], ["H", "4e", 0.2768, 0.634, 0.182], ["H", "4e", 0.4188, 0.171, 0.0765], ["H", "4e", 0.4331, 0.7234, 0.8864], ["H", "4e", 0.4719, 0.243, 0.8996], ["H", "4e", 0.5136, 0.0214, 0.7307], ["Se", "4e", 0.1381, 0.2454, 0.3057], ["I", "4e", 0.209, 0.591, 0.5619]], "relaxed_in": "r²SCAN+rVV10", "starting_structure": "a measured one from the Crystallography Open Database"}, "ground_state": {"method": "r²SCAN+rVV10", "program": "our DFT code", "energy_above_hull_meV_per_atom": 210, "magnetic_order": "none"}, "notes_on_the_results": {"notes": ["Charges from +2 to −2 were calculated, in a supercell of 136 atoms whose images lie 11.1 Å apart. There, at one mean-value k-point, away from Γ, VASP relaxed ten defect structures with PBEsol, and then, with r²SCAN+rVV10, the best at each charge that the defect held. A relaxation stops, often at its first step in the second functional, once it is predicted to gain under 4 meV more in the first or 8 meV in the second, and that gain is counted. One that runs out of steps may have up to 50 meV left. The size correction (after Kumagai and Oba) uses a static permittivity of 4.5 to 5.1 by axis. Of two sites it is on the one that is lowest at a charge of 0, by 0.37 eV in PBEsol. Its other charges were started only there, and on another site its levels may differ. Of the five sites that C has, only three were calculated.", "The band edges are HSE06's, by our DFT code, 3.5 eV apart. Aligned by the mean electrostatic potential, HSE06's valence-band top lies 0.61 eV below r²SCAN+rVV10's, and its conduction-band bottom 0.35 eV above r²SCAN+rVV10's, whose gap is 2.59 eV with the supercell's settings. These values leave out spin–orbit coupling, which narrows the ground state's gap by 0.08 eV. Unless it is said below, a deep level stays put while those edges move, so its depth changes by that edge's shift.", "The defect's levels aren't settled, since at a charge of −1 a run didn't finish or didn't settle.", "The study goes on without counting those runs of the defect, so none of the numbers below is settled. As the Fermi level rises through the gap, the defect's charge goes from 0 to −1. (0/−1) lies 1.64 eV above the valence-band top and 1.91 eV below the conduction-band bottom.", "At a charge of 0, one H atom nearby moves 1.6 Å, into the empty site, and then has 1 C at 1.08 Å. At a charge of −1, with one unpaired electron and 65% of the atoms' spin on one C, one H atom nearby moves 1.5 Å, into the empty site, and then has 1 C at 1.08 Å.", "Formation energy, not settled: 1.21 eV with the Fermi level in mid-gap (1.35 eV at the valence-band top and −0.56 eV at the conduction-band bottom), with a chemical potential, counted from the element at 0 K, of 0.00 eV for C, in equilibrium with elemental C, solid NH₃ from the Materials Project and solid CH₄ from the Materials Project. By these energies the crystal can't form from H₂, I₂ and N₂ at 1000 K and 1 bar (−0.71 eV for H, −1.06 eV for I and −1.03 eV for N), so, of the growths that its competing phases allow, the one that needs the least of those gases is taken, whether or not it is the best. Where the energy is below zero, the defect would form until it had moved the Fermi level. These energies put the crystal 210 meV per atom above its competing phases of other formulas, so it is taken as level with them, which narrows the chemical potentials' range or fixes them.", "At a charge of 0 the defect can capture an electron from the conduction-band bottom, which frees 1.91 eV. Its luminescence isn't settled, since its levels aren't, so these numbers are only for information. The atoms then move, by 4.5 amu^½ Å in mass-weighted distance, and give 0.45 eV to phonons, so the emission peaks at 1.47 eV. Of that relaxation, 0.08 eV is the correction for the cell's size, mostly for the ions' polarisation beyond it. The motion and its forces are only those within the cell. By the forces that set off that motion, the phonons' mean energy is 138 meV, and so the Huang–Rhys factor is 3.3. That makes the band 0.59 eV wide at half its height in the cold, and 0.59 eV at 300 K. The two states' parabolas cross 1.2 eV up, which is the classical barrier to capture without light. Any error in HSE06's gap passes into these energies.", "At a charge of −1 at least one starting structure didn't settle, or rearranged the whole cell, and is left out. It didn't settle on every site, so a lower one may have been missed."], "on_the_method": {"known_error": "This sort of defect wasn't checked systematically, but donors' levels deeper than 0.1 eV were 0.4 eV from measured ones on average, and anion vacancies' 0.6 eV; formation energies were 0.5 eV off for Schottky and Frenkel pairs, nearly all in halides, and a like calculation of neutral oxygen vacancies was 0.8 eV off."}}, "run_times": {"this_property": ["Our DFT code, r²SCAN single point, 2 runs (68 atoms): 11 s (12 k-points) and 23 s (48 k-points) on 16 vCPUs (AMD EPYC).", "Our DFT code, r²SCAN single point with band energies, 4 runs (68 atoms): from 15 s (12 k-points, bands at 17 k-points) to 41 s (12 k-points, bands at 63 k-points) on 16 vCPUs (AMD EPYC), summing to 98 s.", "Our DFT code, HSE06 single point with band energies (68 atoms, 12 k-points, bands at 2 k-points): 5.5 min on 32 vCPUs (AMD EPYC).", "Our DFT code, r²SCAN DFPT Γ-point phonons, permittivity and Born charges with their ground state (68 atoms, 24 k-points, further k-points of its own for the field's response): 7.0 min on 16 vCPUs (AMD EPYC).", "pydefect, finite-size charge corrections, 11 runs: 2 to 4 s each on 4 vCPUs (AMD EPYC), summing to 27 s.", "Its runs, timed or not, include those on the perfect crystal, and any on an element, but not those behind its hull of competing phases."]}}